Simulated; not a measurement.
{"formula": "CaMg2SbAs", "space_group": "P3m1", "property": "piezoelectric response", "method": {"name": "r²SCAN+rVV10, from the Berry phases and stresses of strained cells, the Born charges and the vibrations at Γ, at 0 K, with the response to a field in r²SCAN", "program": "dft", "known_error": "In our tests of r²SCAN on three crystals like wurtzite, d₃₃ was 2 to 20% from the measured one, and a soft crystal's coefficients, or those whose electrons' and atoms' parts largely cancel, can be much further off."}, "notes": ["The coefficients are the independent ones of one domain, in Voigt's notation, with x along a and y in the plane of a and b. e is for a held strain, and d for a free crystal. Both change sign in the inverted crystal.", "The values leave out spin–orbit coupling.", "The remaining notes are on the crystal's structure and ground state.", "The gap in r²SCAN+rVV10 is typically 20 to 30% too narrow, by our tests.", "With spin–orbit coupling a gap in r²SCAN+rVV10 is usually too narrow, so it needn't be nearer the real one than the gap without."], "values": {"largest_longitudinal_e_C_per_m2": 0.1, "largest_longitudinal_d_pC_per_N": 1.3, "largest_shear_d_pC_per_N": 2.3, "size_of_hydrostatic_d_pC_per_N": 0.5, "largest_longitudinal_g_mV_m_per_N": 10.1, "largest_thickness_coupling_k2_percent": 0.1, "largest_shear_thickness_coupling_k2_percent": 0.1, "largest_clamped_film_e31f_C_per_m2": 0.07, "largest_harvesting_figure_GPa": 0.04, "e_C_per_m2": {"e15": -0.06, "e22": 0.06, "e31": -0.03, "e33": -0.02}, "d_pC_per_N": {"d15": -1.6, "d22": 0.8, "d31": -0.2, "d33": -0.1}, "elastic_constants_GPa": {"C11": 97.4, "C12": 33.7, "C13": 25.2, "C33": 85.3, "C44": 38.0, "C14": 1.7}}, "structure": {"cell": {"a": 4.494, "c": 7.31}, "sites": [["Ca", "1a", 0, 0, 0], ["Mg", "1b", "1/3", "2/3", 0.3447], ["Mg", "1c", "2/3", "1/3", 0.6075], ["Sb", "1b", "1/3", "2/3", 0.7442], ["As", "1c", "2/3", "1/3", 0.2387]], "relaxed_in": "r²SCAN+rVV10", "starting_structure": "a calculated one from the Open Quantum Materials Database"}, "ground_state": {"method": "r²SCAN+rVV10", "program": "dft", "energy_above_hull_meV_per_atom": 24, "magnetic_order": "none"}, "notes_on_the_results": {"notes": ["The longitudinal e is largest in size along (x, y, z) = (0.00, −0.89, 0.46), at −0.10 C/m². Of that, +0.02 comes from the electrons with the atoms held, and −0.12 from the atoms' shifts, to which the vibration at 149 cm⁻¹ (86% Ca, by kinetic energy) gives −0.18.", "A plate's most nearly longitudinal thickness vibration has a coupling k² of up to 0.1%, with the plate's normal along (x, y, z) = (0.00, −0.90, 0.44). Along it, the static permittivity with the cell held is 14.2, and the stiffness against stretching is 100 GPa. A shear thickness vibration's k² is up to 0.1%, with the normal along a. Its motion is along (x, y, z) = (0.00, 0.25, 0.97), with an e of 0.08 C/m² in size and a stiffness at zero field of 38.5 GPa. The static permittivity along that normal is 13.9.", "In a film that its substrate holds in the plane, the transverse coefficient e₃₁,f, which is the charge on its faces for a stretch in the plane, is up to 0.07 C/m² in size, with the film's normal along (x, y, z) = (0.00, −0.99, 0.12). With that normal, e₃₁,f is +0.07 C/m² for a stretch along (x, y, z) = (1.00, 0.00, 0.00), against +0.03 for one across that. Of the +0.07, −0.04 comes from the electrons with the atoms held, and +0.11 from the atoms' shifts, to which the vibration at 149 cm⁻¹ (86% Ca, by kinetic energy) gives +0.25. The harvesting figure e₃₁,f²/ε is under 0.1 GPa.", "In size, the largest longitudinal d is 1.3 pC/N, along (x, y, z) = (0.00, −0.91, 0.41). The largest voltage coefficient g of a plate with electrodes on its faces, which is d over the free crystal's permittivity, both along its normal, is 10.1 mV m/N, along (x, y, z) = (0.00, −0.92, 0.39). The largest shear coefficient of any cut is 2.3 pC/N in size, with the field along a, and the shear in a plane that contains the field. The hydrostatic coefficient, which is the polarisation that an equal pressure on all sides gives, is 0.5 pC/N in size. For a field along the polar axis, in whichever sense gives the larger result, the least of the three principal strain coefficients is 0.1 pC/N. That is no further from zero than its error of 0.8 pC/N, so its sign isn't settled."]}, "run_times": {"this_property": ["r²SCAN+rVV10 finite-difference Γ-point phonons with their ground state (5 atoms, 144 k-points): 20 s on 16 vCPUs (AMD EPYC).", "r²SCAN DFPT permittivity and Born charges with their ground state (5 atoms, 144 k-points, 405-point k-mesh for the density and further k-points of its own for the field's response): 63 s on 4 vCPUs (AMD EPYC).", "r²SCAN+rVV10 single point with Berry-phase polarisation, 5 runs (5 atoms, 320 k-points): 9 to 18 s each on 4 vCPUs (AMD EPYC), summing to 78 s.", "Together these used 15 vCPU-minutes."]}}